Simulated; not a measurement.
{"formula": "LaSc4Au5", "space_group": "P4/mmm", "property": "plasma frequency and Fermi velocity", "method": {"name": "r²SCAN", "program": "The DFT code and BoltzTraP2 26.3.1", "known_error": "In our tests on 28 metals, its plasma frequencies missed the measured ones by 13% in the median and were mostly too high, most of all in the magnets Fe and FeSn, at 1.7 and 2.6 times the measured."}, "notes": ["BoltzTraP2 interpolated the bands from 675 irreducible k-points. The sums over the Fermi surface are at 300 K, without spin–orbit coupling. The plasma frequency is Drude's, unscreened. All electrons are taken to have one mean free path λ, which isn't calculated. Correlations that make electrons heavier are left out."], "structure": {"cell": {"a": 3.421, "c": 17.595}, "sites": [["La", "1a", 0, 0, 0], ["Sc", "2g", 0, 0, 0.2144], ["Sc", "2g", 0, 0, 0.4049], ["Au", "1d", 0.5, 0.5, 0.5], ["Au", "2h", 0.5, 0.5, 0.1278], ["Au", "2h", 0.5, 0.5, 0.3087]], "relaxed_in": "r²SCAN", "starting_structure": "a calculated one from the Alexandria database"}, "values": {"plasma_frequency_eV": 4.67, "rms_fermi_velocity_1e5_m_per_s": 5.49, "resistivity_times_mean_free_path_1e-16_ohm_m2": 13.1, "lowest_plasma_frequency_eV": 2.27, "highest_plasma_frequency_eV": 5.5, "resistivity_times_mean_free_path_along_best_axis_1e-16_ohm_m2": 9.75, "resistivity_times_mean_free_path_along_worst_axis_1e-16_ohm_m2": 42.0}, "ground_state": {"method": "r²SCAN", "program": "dft", "energy_above_hull_meV_per_atom": 23, "magnetic_order": "none"}, "notes_on_the_results": {"notes": ["The plasma frequency is 5.50 eV in the ab plane and 2.27 along c, with a root mean square of 4.67. On their own k-mesh, these sums have 0.57 states per eV and atom at the Fermi level.", "The resistivity times λ is 9.75 × 10⁻¹⁶ Ω m² in the ab plane and 42.0 along c, with a harmonic mean of 13.1."]}, "run_times": {"this_property": ["r²SCAN single point with band energies (10 atoms, 256 k-points, bands at 56 k-points): 23 s on 4 vCPUs (AMD EPYC).", "r²SCAN single point with band energies, 6 runs (10 atoms, 256 k-points): from 8 s (bands at 126 k-points) to 28 s (bands at 320 k-points) on 16 vCPUs (AMD EPYC), summing to 2.0 min.", "BoltzTraP2, band interpolation and Boltzmann transport, 4 runs (10 atoms, 10 bands): from 6 s (56 irreducible k-points) to 9 s (675 irreducible k-points) on 4 vCPUs (Intel Xeon), summing to 30 s.", "Together these used 35 vCPU-minutes."]}}